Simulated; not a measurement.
{"formula": "ScZr5Zn4", "space_group": "P4/mmm", "property": "optical response and colour of a metal", "method": {"name": "r²SCAN", "program": "dft", "known_error": "In our tests on 21 metals, its reflectance near 633 nm missed the measured one by 4 percentage points in the median, but by 19 to 28 in copper, TiN and AuAl₂, and in an earlier test by 38 in VN."}, "notes": ["The spectrum is that of independent particles, without local fields or spin–orbit coupling. The free electrons' damping isn't calculated, but taken as 0.1 eV. The transitions between bands are smeared by 0.1 eV, and their lifetimes, which would smooth peaks and dips, are left out.", "A reflectance is a flat surface's at normal incidence, and the colour is that of its mirror reflection in daylight. They and ε are means over polarisations. The film is free-standing and has that mean ε, and the sunlight is AM1.5G. The sphere is far smaller than the wavelength, and a value for a range is a mean over photon energy.", "These are the figures of the magnetic order that is given, and can change much with that order. The plasma energy and colour can be far off if the moments are false.", "The lowest plasmon is taken as the first energy at which ε₁ rises through zero with an ε₂ under 2, or under 5 if that zero is sharp. The strongest peak of energy loss can lie far higher. Over 8 eV ε₁ often grazes zero, so the plasmon can be many eV wide, and another zero could have counted. Its energy hasn't been tested against measurement."], "caution": "The crystal's structure or ground state is in some doubt; see the notes after the results.", "values": {"unscreened_plasma_energy_of_free_electrons_eV": 2.21, "least_unscreened_plasma_energy_over_polarisations_eV": 1.42, "polarisation_of_plasmon_and_onset": "across c", "lowest_plasmon_eV": 15.12, "interband_onset_eV": null, "reflectance_percent": {"450 nm": 55, "550 nm": 57, "633 nm": 56, "650 nm": 55}, "permittivity_at_633_nm": {"ε1": 3.4, "ε2": 26}, "interband_ε2": {"0.5 eV": 65, "0.75 eV": 45, "1 eV": 36, "1.25 eV": 25, "1.5 eV": 23, "2 eV": 25, "3 eV": 14, "5 eV": 7.4}, "colour_CIELAB": {"L*": 80, "a*": -2, "b*": 2, "C*": 3}, "sunlight_absorbed_by_an_opaque_piece_percent": 43, "daylight_through_a_10_nm_film_percent": 19, "width_of_hyperbolic_range_eV": 0.0, "absorption_of_a_small_sphere_in_water_um2_per_um3": {"400 to 700 nm": 14, "700 to 1350 nm": 4.9}, "mean_interband_ε2_from_800_to_2500_nm": 36}, "structure": {"cell": {"a": 3.305, "c": 17.874}, "sites": [["Sc", "1a", 0, 0, 0], ["Zr", "1d", 0.5, 0.5, 0.5], ["Zr", "2h", 0.5, 0.5, 0.1229], ["Zr", "2h", 0.5, 0.5, 0.3127], ["Zn", "2g", 0, 0, 0.2183], ["Zn", "2g", 0, 0, 0.4065]], "relaxed_in": "r²SCAN", "starting_structure": "a calculated one from the Alexandria database"}, "ground_state": {"method": "r²SCAN", "program": "dft", "energy_above_hull_meV_per_atom": 47, "magnetic_order": "ferromagnetic", "kind_of_order_is_decided_in_this_method": false}, "notes_on_the_results": {"notes": ["The free electrons' plasma energy is 2.21 eV (2.5 across c and 1.4 along c). The plasmon is given for light polarised across c, where the crystal conducts best. That polarisation's ε₁ first rises through zero at 0.59 eV, but with an ε₂ of 52 that is too damped to count as a plasmon. The lowest zero that is sharp, or has little loss, is the plasmon at 15.12 eV.", "Up to 8 eV, the mean ε₂ of the transitions between bands has a local peak of 8.5 at 7.6 eV. For light polarised across c, the ε₂ of the transitions between bands is already over 1 at 0.3 eV, the lowest energy that is looked at, so no onset is given. A clear window, in which it stays under 1 just above the plasmon, is looked for only where the plasmon lies under 5 eV.", "The absorption of a small sphere of it in water has no strong, clear peak between 0.5 and 5 eV, but rises to 72 μm² per μm³ by 5 eV. The sphere's plasmon needs ε₁ near −3.5 and a small ε₂.", "From 0.3 eV, the lowest energy that is looked at, to 0.59 eV, ε₁ is negative for one polarisation and positive for another, and that is the widest of several such stretches. But to count as hyperbolic it has to be larger in size than ε₂ in both, and no such range is 0.05 eV wide. Within that stretch it comes nearest at 0.30 eV, where ε is −15 + 94i across c and 46 + 106i along c.", "The remaining notes are on the crystal's structure and ground state.", "The magnetic order is undecided, since the lowest states are too close to rank with confidence. DFT often gives a metal weak moments that the real one lacks, so this one's may not be real."]}, "run_times": {"this_property": ["r²SCAN single point with independent-particle optics (10 atoms, 484 k-points, 242-point k-mesh for the optics, 148 bands, k·p interpolation between the k-points, spin-polarised): 63 s on 16 vCPUs (AMD EPYC)."]}}